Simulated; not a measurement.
{"formula": "Fe14RuIr", "space_group": "Cmmm", "property": "plasma frequency and Fermi velocity", "method": {"name": "r²SCAN", "program": "The DFT code and BoltzTraP2 26.3.1", "known_error": "In our tests on 28 metals, its plasma frequencies missed the measured ones by 13% in the median and were mostly too high, most of all in the magnets Fe and FeSn, at 1.7 and 2.6 times the measured."}, "notes": ["BoltzTraP2 interpolated the bands from 8993 irreducible k-points. The sums over the Fermi surface are at 300 K, without spin–orbit coupling. The plasma frequency is Drude's, unscreened. All electrons are taken to have one mean free path λ, which isn't calculated. Correlations that make electrons heavier are left out.", "These are the figures of the magnetic order that is given, and can change much with that order.", "The remaining notes are on the crystal's structure and ground state.", "r²SCAN puts the magnetic metals Cr, Fe and Co too low in energy beside many of their compounds, so one that has been made can seem unstable, most of all where that element is among its competing phases.", "The magnetic orders were compared without spin–orbit coupling, which is strong on Ru, and can change which is lowest.", "r²SCAN can give a metal moments that are too large, or that the real one lacks, and can choose the wrong order."], "values": {"plasma_frequency_eV": 4.73, "rms_fermi_velocity_1e5_m_per_s": 3.93, "resistivity_times_mean_free_path_1e-16_ohm_m2": 10.1, "lowest_plasma_frequency_eV": 4.28, "highest_plasma_frequency_eV": 5.03, "resistivity_times_mean_free_path_along_best_axis_1e-16_ohm_m2": 8.31, "resistivity_times_mean_free_path_along_worst_axis_1e-16_ohm_m2": 12.3, "spin_polarisation_of_current_percent": 30}, "structure": {"cell": {"a": 5.807, "b": 8.238, "c": 8.143}, "sites": [["Fe", "2a", 0, 0, 0], ["Fe", "2b", 0.5, 0, 0], ["Fe", "4e", 0.25, 0.25, 0], ["Fe", "4f", 0.25, 0.25, 0.5], ["Fe", "8n", 0, 0.2494, 0.246], ["Fe", "8o", 0.2519, 0, 0.2432], ["Ru", "2c", 0.5, 0, 0.5], ["Ir", "2d", 0, 0, 0.5]], "relaxed_in": "r²SCAN", "starting_structure": "a calculated one from the Alexandria database"}, "ground_state": {"method": "r²SCAN", "program": "dft", "energy_above_hull_meV_per_atom": 8, "magnetic_order": "ferromagnetic"}, "notes_on_the_results": {"notes": ["The plasma frequency is 5.03 eV along a, 4.85 along b and 4.28 along c, with a root mean square of 4.73.", "The resistivity times λ is 8.31 × 10⁻¹⁶ Ω m² along a, 10.5 along b and 12.3 along c, with a harmonic mean of 10.1.", "The mean plasma frequency is 3.82 eV for the majority spin and 2.79 eV for the minority spin, which add in squares. In these sums the two spins have 0.21 and 0.46 states per eV and atom, with root-mean-square velocities of 5.68 and 2.79 × 10⁵ m/s. With one relaxation time, the current's spin polarisation is 30%, in favour of the majority spin."]}, "run_times": {"this_property": ["r²SCAN single point with band energies, 71 runs (16 atoms, 1,024 k-points, spin-polarised): from 57 s (bands at 206 k-points) to 3.5 min (bands at 160 k-points) on 16 vCPUs, summing to 2.1 h.", "BoltzTraP2, band interpolation and Boltzmann transport, 4 runs (16 atoms): from 18 s (26 bands, 78 irreducible k-points) to 33 s (28 bands, 1,232 irreducible k-points) on 4 vCPUs (AMD EPYC), summing to 90 s.", "BoltzTraP2, band interpolation and Boltzmann transport, 2 runs (16 atoms, 28 bands): 1.9 min (3,367 irreducible k-points) and 6.6 min (8,993 irreducible k-points) on 32 vCPUs (AMD EPYC).", "Together these used 39 vCPU-hours."]}}